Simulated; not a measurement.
{"formula": "Sr2PdPtN2", "space_group": "Pmmm", "property": "band gap", "method": {"name": "HSE06, without phonons or spin–orbit coupling, but for the values that name the coupling", "program": "dft", "known_error": "In our tests HSE06 closed several narrow gaps, of up to 0.3 eV, and an optical one of 0.75 eV. A zero can also be false where the real crystal has a lower symmetry."}, "notes": ["The calculation keeps the crystal's symmetry, so it could miss a gap that needs orbitals or charges to order, or atoms to pair."], "values": {"band_gap_eV": 0.0, "band_gap_with_spin_orbit_eV": 0.0}, "structure": {"cell": {"a": 3.795, "b": 3.908, "c": 7.606}, "sites": [["Sr", "2q", 0, 0, 0.2452], ["Pd", "1f", 0.5, 0.5, 0], ["Pt", "1h", 0.5, 0.5, 0.5], ["N", "1b", 0.5, 0, 0], ["N", "1g", 0, 0.5, 0.5]], "relaxed_in": "r²SCAN", "starting_structure": "a calculated one from the Open Quantum Materials Database"}, "ground_state": {"method": "r²SCAN", "program": "dft", "energy_above_hull_meV_per_atom": 25, "band_gap_eV": 0.0, "band_gap_with_spin_orbit_eV": 0.0, "magnetic_order": "none"}, "notes_on_the_results": {"notes": ["When HSE06 is made self-consistent with spin–orbit coupling, there is still no gap."]}, "run_times": {"this_property": ["HSE06 single point with band energies (6 atoms, 128 k-points, bands at 4 k-points): 22 s on 16 vCPUs (Intel Xeon).", "HSE06 single point (6 atoms, 128 k-points): 41 s on 16 vCPUs (Intel Xeon).", "r²SCAN+SOC single point with band energies (6 atoms, 216 k-points, with a search for the band edges over many further k-points): 14 s on 16 vCPUs (Intel Xeon).", "HSE06+SOC single point with band energies (6 atoms, 128 k-points, bands at 2 k-points): 2.9 min on 16 vCPUs (Intel Xeon).", "Together these used 67 vCPU-minutes."]}}